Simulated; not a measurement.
{"property": "capture of carriers at a defect's level", "host": "α-Al₂O₃", "formula": "Al2O3", "space_group": "R-3c", "defect": "Ge on a site of Al next to a vacancy of Al", "symbol": "Ge_Al–v_Al", "level": "(+2/+1)", "method": "Every value is calculated by DFT, and not measured, in our plane-wave PAW DFT code. Each is under its method's name: the screened hybrid HSE06; DD-r²SCAN, which is r²SCAN with a share of 1/ε∞ = 0.322 of unscreened exact exchange; the middle-range hybrid HISS; or plain r²SCAN, whose gap is too narrow. The cell has 190 sites, on r²SCAN's lattice, with one mean-value k-point and smooth cutoffs centred on 510 eV (HSE06 and HISS) and 540 eV (DD-r²SCAN and r²SCAN). Each charge's start came from a search of many sites, shapes and spins in r²SCAN and HSE06, on an earlier build. HSE06 relaxed those starts. To find two states that a downhill path joins, one charge's structure is then given the other charge and relaxed. Each method relaxed both states at those spins, and followed each along the line through the minima, with closed shells kept unpolarised. Lower electronic states were searched for at both minima's structures, and not at the other points. The points take a looser SCF tolerance than the default, which moved a test's energy by under 0.2 meV. Where the carrier leaves its orbital on the defect, the difference of the two curves is extended as a straight line. Levels have Kumagai and Oba's correction (Phys. Rev. B 89, 195205), and count from that method's own band edges. The ions beyond the cell are added, as a second vibration that a point charge displaces, to the relaxation energies, Huang–Rhys factors, light, barriers and cross-sections. Cross-sections follow Alkauskas, Yan and Van de Walle (Phys. Rev. B 90, 075202), on each method's anharmonic curves. All take HSE06's electron–phonon coupling with the bands within 26 meV of the edge, uncorrected for the cell's charge, and a point charge's Sommerfeld factor at HSE06's harmonic mean mass. That analysis is by our own code. There is no spin–orbit coupling, dispersion term, vibrational entropy or narrowing of the gap by vibrations.", "lab_check": {"result": "This kind missed most of the marks that were set before it was compared with measurements. Only its levels passed. The figures are HSE06's, mostly for Si, Ge and GaN, and no gate oxide or silicon nitride was checked.", "levels": "Passed in HSE06 and DD-r²SCAN, and missed in the other two. 55 of 57 were found, and missed by 0.13 eV on average (10% of the gap), and by up to 0.67. DD-r²SCAN's missed by 0.13, HISS's by 0.18 and r²SCAN's by 0.28. Differences within a host missed by 0.14 eV, which is 90% of their mean size, though those over 0.2 eV had the right sign in 93% of pairs. The only three in oxides (Ga₂O₃ and ZnO) were all about 0.4 eV too shallow (34 to 71% of their depth). HSE06's gaps of GaN and AlN are 8% too narrow, and the other hybrids' 5 to 16% too wide. Oxides' gaps may be further off.", "relaxation_energies": "Missed. 20 were too large by 0.17 eV on average (53% of the measured mean), as an offset and not a factor, and the other hybrids' were larger still. In GaN about 0.07 eV of that comes from how the measured ones are defined. Changes within a host were good to 28%, and those over 0.1 eV had the right sign in 96% of pairs. Ten phonon energies were 37% too low, largely as they leave out the ions beyond the cell.", "light": "Missed. All 16 energies were too low, by 0.45 eV on average (17%; DD-r²SCAN's missed by 12% and HISS's by 11%) and by up to 1.3 in ZnO, though changes over 0.2 eV within a host all had the right sign. Ten widths in GaN were within 11% on average, but their order was unreliable.", "cross_sections": "Missed badly. 30 of 44 got a value. The 16 that release under three times their relaxation energy were off by a median factor of 10, and by up to 10⁵. The other 14 were off by a median factor of about 6,000, and by up to 10¹⁰ or more, nearly all too low, as were all 7 at attractive centres.", "barriers": "Missed. The cross-sections' own had a value for only 11, which missed by 0.02 eV on average, or as much as their size. Of the 16 classical barriers on the curves, 8 were under 0.1 eV, and the rest were 0.12 to 2.3 eV. So a high barrier or a small cross-section here doesn't show that the real capture is slow."}, "known_error": "A random sample, of 69 levels of 25 defects, was repeated in HSE06 in a cell about twice as large, at one k-point. In gaps over 2 eV the levels moved by 0.3% of the gap on average, the relaxation energies by 1.5% of their mean and the barriers by 5% of theirs. In narrower gaps those were 1.3%, 7% and 27%, the last mostly in a few cases. Cross-sections typically moved under twofold, but at worst by over 10⁵ (in Ge). By the later, fuller set of those repeats, about one in nine distances between the minima, and one in seven Huang–Rhys factors, moved by 10% or more. Searching 26 crossings in all coordinates changed their barriers by about 20% of their mean, and lowered 5 by over 0.1 eV. In a small cell, VASP's HSE06 repeated 172 sums of the two relaxation energies to 0.3% of their mean in the wider gaps, and to 0.5% in the narrower. In one more it ended in another electronic state, and was 55% higher. A barrier that rests on an extended curve is rough. Searching 61 defects again, with three times the random moves, found a lower state at 7 of their 183 stable charges (4%).", "definitions": "Q is the mass-weighted distance along the straight line from the higher charge's minimum (x = 0) to the lower's (x = 1). A charge's relaxation energy is its energy at the other's structure above its own minimum. Its phonon energy is from the cell's curvature along Q about that minimum, and its Huang–Rhys factor counts the phonons in its relaxation. A barrier on the curves is the least classical energy at which the two states meet, with the carrier at its band's edge. Tunnelling or a crossing off the line can make a real activation energy far lower, and a repulsive centre's field adds to it. Marcus's is (released − λ)²/4λ, for the mean relaxation energy λ, where the two are within twofold. A capture is inverted if it releases more than the final charge's relaxation energy. Light's energies are vertical ones, between the level and that band's edge. They're given where they lie in the gap and both charges keep the carrier on the defect, and don't show that it glows. A width is at half height, for a Gaussian. It takes one vibration along the line for all those in the cell, and so is narrower than they would give wherever soft and stiff ones both take part. A cross-section is for direct capture by many phonons alone, into one final structure, and is the coefficient over √(3kT/m), with the density-of-states mass. It leaves out capture through excited or hydrogen-like states, other vibrations, Auger capture and light, so a real one can be far larger. The carrier is taken to be in its band, though many oxides trap holes by themselves. A host's atom between the sites, with an empty site beside it, has sometimes just swung aside by about 1 Å, with its bonds whole. A small v is a vacancy.", "notes_with_values_in_HSE06_unless_they_name_another_method": ["Some of these results are doubtful; see the notes after them."], "band_gap_eV": {"HSE06": 8.11, "DD-r²SCAN": 10.15, "HISS": 9.45, "r²SCAN": 7.15}, "level_above_valence_band_eV": {"HSE06": 1.0, "DD-r²SCAN": 2.09, "HISS": 1.54, "r²SCAN": 0.29}, "distance_between_the_minima_u½Å": {"HSE06": 1.43, "DD-r²SCAN": 1.51, "HISS": 1.51, "r²SCAN": 1.08}, "longest_move_of_an_atom_Å": {"HSE06": 0.14, "DD-r²SCAN": 0.15, "HISS": 0.16, "r²SCAN": 0.09}, "part_of_each_relaxation_energy_from_ions_beyond_the_cell_eV": 0.39, "states": [{"charge": 2, "net_spin_μB": 2, "structure_in_HSE06": "One Ge lies on a 6-fold site of Al, with 6 O at 1.82 to 2.31 Å. A 6-fold site of Al is empty, 2.55 Å from the Ge. Of the host's other atoms, these have drawn together: O–O from 2.73 to 1.47 Å. Of the host's other atoms, these have drawn apart: O–Al from 1.97 to 2.94 Å.", "relaxation_energy_eV": {"HSE06": 1.27, "DD-r²SCAN": 1.58, "HISS": 1.58, "r²SCAN": 0.75}, "phonon_energy_meV": {"HSE06": 63, "DD-r²SCAN": 66, "HISS": 66, "r²SCAN": 54}, "Huang_Rhys_factor": {"HSE06": 18.0, "DD-r²SCAN": 22.0, "HISS": 21.0, "r²SCAN": 10.0}}, {"charge": 1, "net_spin_μB": 1, "structure_in_HSE06": "One Ge lies on a 6-fold site of Al, with 6 O at 1.82 to 2.30 Å. A 6-fold site of Al is empty, 2.54 Å from the Ge. Of the host's other atoms, these have drawn together: O–O from 2.73 to 1.47 Å. Of the host's other atoms, these have drawn apart: O–Al from 1.97 to 2.90 Å.", "relaxation_energy_eV": {"HSE06": 1.26, "DD-r²SCAN": 1.64, "HISS": 1.64, "r²SCAN": 0.88}, "phonon_energy_meV": {"HSE06": 68, "DD-r²SCAN": 71, "HISS": 71, "r²SCAN": 59}, "Huang_Rhys_factor": {"HSE06": 16.0, "DD-r²SCAN": 21.0, "HISS": 21.0, "r²SCAN": 12.0}}], "electron_capture": {"reaction": "Ge_Al–v_Al(+2) + e⁻ → Ge_Al–v_Al(+1)", "centre": "attractive", "energy_released_eV": {"HSE06": 7.11, "DD-r²SCAN": 8.06, "HISS": 7.9, "r²SCAN": 6.86}, "barrier_rests_on_an_extended_curve_in": "HSE06, DD-r²SCAN and HISS", "barrier_on_the_curves_eV": {"HSE06": "over 2.5", "DD-r²SCAN": "over 2.5", "HISS": "over 2.5", "r²SCAN": "over 2.5"}, "Marcus's_barrier_eV": {"HSE06": "over 2.5", "DD-r²SCAN": "over 2.5", "HISS": "over 2.5", "r²SCAN": "over 2.5"}, "emitted_light_eV": {"HSE06": 5.85, "DD-r²SCAN": 6.42, "HISS": 6.26, "r²SCAN": 5.98}, "its_width_at_0_K_eV": {"HSE06": 0.62, "DD-r²SCAN": 0.8, "HISS": 0.8, "r²SCAN": 0.64}, "absorbed_light_that_frees_the_carrier_eV": {"DD-r²SCAN": 9.64}, "doubts_on_the_cross_section": "In HSE06 the capture releases over three times its relaxation energy, where one vibration gives far too little, and other routes usually take over. An attractive centre often captures much faster through its hydrogen-like states.", "direct_multiphonon_cross_section_at_300_K_cm²": {"HSE06": "under 1e-24", "DD-r²SCAN": "under 1e-24", "HISS": "under 1e-24", "r²SCAN": "under 1e-24"}, "in_HSE06": {"coupling_eV_per_u½Å": 0.016, "coupling_taken_at": "Ge_Al–v_Al(+1)", "Sommerfeld_factor_at_300_K": 20.0}}, "hole_capture": {"reaction": "Ge_Al–v_Al(+1) + h⁺ → Ge_Al–v_Al(+2)", "centre": "repulsive", "energy_released_eV": {"HSE06": 1.0, "DD-r²SCAN": 2.09, "HISS": 1.54, "r²SCAN": 0.29}, "barrier_rests_on_an_extended_curve_in": "DD-r²SCAN", "barrier_on_the_curves_eV": {"HSE06": 0.02, "DD-r²SCAN": 0.05, "HISS": 0.0, "r²SCAN": 0.08}, "Marcus's_barrier_eV": {"HSE06": 0.01, "DD-r²SCAN": 0.04, "HISS": 0.0, "r²SCAN": 0.09}, "emitted_light_eV": {"DD-r²SCAN": 0.51}, "absorbed_light_that_frees_the_carrier_eV": {"HSE06": 2.26, "DD-r²SCAN": 3.73, "HISS": 3.18, "r²SCAN": 1.17}, "direct_multiphonon_cross_section_at_300_K_cm²": {"HSE06": 5.4e-18, "DD-r²SCAN": 3.5e-18, "HISS": 8e-18, "r²SCAN": 5.7e-19}, "its_range_among_the_hybrids_in_decades": 0.4, "in_HSE06": {"coupling_eV_per_u½Å": 0.035, "coupling_taken_at": "Ge_Al–v_Al(+2)", "Sommerfeld_factor_at_300_K": 0.0013, "coefficient_at_300_K_cm³_per_s": 4.3e-11, "cross_section_cm²": {"150 K": 7.5e-19, "450 K": 1.3e-17}, "its_activation_energy_near_300_K_eV": 0.06}}, "agreement_between_methods": {"the_level_lies": {"in the gap's lower half": "HSE06, DD-r²SCAN, HISS and r²SCAN"}, "the_lower_barrier_on_the_curves_is": {"the hole's": "HSE06, DD-r²SCAN, HISS and r²SCAN"}, "the_electron's_capture_is": {"inverted": "HSE06, DD-r²SCAN, HISS and r²SCAN"}, "the_hole's_capture_is": {"not inverted": "HSE06, HISS and r²SCAN", "inverted": "DD-r²SCAN"}, "range_of_λ_among_the_hybrids_as_percent_of_its_mean": 23}, "atoms_in_HSE06": {"orbital_that_takes_the_carrier": "By Löwdin's projections at x = 0.5 and one k-point, which can make like atoms differ, it has 63% on O9 (mostly p) and 11% on O11 (mostly p), and 4% on the half of the atoms that is furthest from the defect.", "bonds_and_near_distances_that_change_most_Å_from_+2_to_+1": ["Al2–O13 1.891 → 2.007", "O9–Al2 1.872 → 1.758", "Al1–O9 1.916 → 1.808", "Al1–O12 1.830 → 1.923", "Al3–O9 1.937 → 1.845", "O11–Al4 1.904 → 1.815", "O1–O5 3.360 → 3.438", "O9–O8 3.265 → 3.216", "O1–O8 3.221 → 3.262"], "shortest_distances_between_a_vacancy's_neighbours_Å": ["O–O 1.47 → 1.47 (2.73 in the perfect crystal)", "O–O 2.56 → 2.55 (2.62 in the perfect crystal)", "O–O 2.62 → 2.60 (2.53 in the perfect crystal)", "O–O 2.63 → 2.64 (2.53 in the perfect crystal)", "O–O 2.68 → 2.68 (2.62 in the perfect crystal)", "O–O 2.69 → 2.73 (2.87 in the perfect crystal)"], "columns": "atom | place at x = 0, in Å from the defect's middle | move to x = 1, in Å | moments at x = 0 and 1, in μB | Bader charges likewise", "nearest_atoms": ["Ge1 | 0.07 -0.02 1.27 | 0.00 0.00 -0.01 | 0.00 0.00 | 2.58 2.58", "O1 | -1.12 -1.03 -1.49 | -0.01 -0.09 0.01 | 0.03 0.00 | -0.79 -0.82", "O2 | 0.77 -1.32 0.21 | 0.01 -0.01 0.00 | 0.00 0.00 | -1.54 -1.54", "O3 | -1.59 -0.29 -0.31 | 0.02 -0.04 -0.01 | 0.00 0.00 | -0.91 -0.90", "O4 | 1.61 -0.08 2.25 | 0.00 0.00 0.00 | 0.00 0.00 | -1.58 -1.59", "O5 | 0.66 1.31 0.14 | 0.01 0.00 0.02 | 0.01 0.00 | -1.54 -1.54", "O6 | -0.83 1.41 2.12 | 0.00 0.00 0.00 | 0.00 0.00 | -1.56 -1.56", "O7 | -0.97 -1.34 2.15 | 0.00 0.00 0.00 | 0.00 0.00 | -1.57 -1.57", "O8 | 1.81 0.15 -2.13 | -0.01 0.00 0.00 | 0.72 0.73 | -1.05 -1.04", "O9 | -1.13 1.58 -2.18 | 0.02 -0.06 -0.02 | 0.73 0.01 | -1.04 -1.69", "Al1 | -2.50 1.38 -0.86 | 0.10 0.02 -0.09 | 0.01 0.00 | 2.59 2.59", "Al2 | -0.02 2.83 -3.01 | -0.07 -0.09 0.08 | 0.01 0.00 | 2.59 2.59", "Al3 | -2.50 1.43 -3.54 | 0.06 0.02 0.06 | 0.01 0.00 | 2.59 2.59", "O10 | 3.73 1.35 -2.11 | 0.00 0.00 0.00 | 0.15 0.14 | -1.61 -1.62", "O11 | -3.15 2.68 -2.14 | -0.09 0.04 0.01 | 0.12 0.00 | -1.64 -1.72", "O12 | -4.09 1.27 0.05 | 0.04 -0.01 -0.01 | 0.00 0.00 | -1.72 -1.72", "O13 | 0.66 4.04 -4.29 | 0.00 -0.02 0.01 | 0.00 0.00 | -1.73 -1.72", "Al4 | -4.86 2.77 -2.99 | 0.01 0.00 0.01 | 0.01 0.00 | 2.59 2.59"]}, "curves_in_HSE06": {"columns": "x | Q in u½Å | the cell's energy in eV above its own minimum, of Ge_Al–v_Al(+2) | of Ge_Al–v_Al(+1). Brackets mark a point that the curve leaves out, as one charge's electrons are changing their state there or before it, and a dash one that wasn't obtained.", "points": ["-1.61 | -2.31 | 2.602 | –", "-1.19 | -1.70 | 1.401 | –", "-0.78 | -1.11 | 0.602 | (1.956)", "-0.38 | -0.55 | 0.144 | 1.355", "0.00 | 0.00 | 0.000 | 0.863", "0.25 | 0.36 | 0.061 | 0.551", "0.50 | 0.72 | 0.238 | 0.268", "0.75 | 1.07 | 0.519 | 0.070", "1.00 | 1.43 | 0.874 | 0.000", "1.36 | 1.94 | (1.410) | 0.150", "1.71 | 2.45 | (1.958) | 0.609", "2.07 | 2.96 | – | 1.409", "2.44 | 3.49 | – | 2.610"]}, "host_crystal": {"primitive_cell_Å": ["-4.7596 0.0000 0.0000", "2.3798 -4.1219 0.0000", "-2.3798 1.3740 4.3321"], "supercell_matrix": [[-2, -3, -1], [0, 2, -1], [3, 0, -1]], "nearest_image_Å": 12.7, "means_over_directions_in_r²SCAN": {"optical_permittivity": 3.1, "static_permittivity": 10.1, "mean_longitudinal_optical_phonon_meV": 108}, "masses_of_one_band_and_valley_in_HSE06": {"electron": {"density_of_states": 0.38, "harmonic_mean": 0.38}, "hole": {"density_of_states": 2.1, "harmonic_mean": 0.9}}}, "notes_on_the_results": {"notes_with_values_in_HSE06_unless_they_name_another_method": ["The search for starts, in HSE06 or r²SCAN, met a state well under its own lowest Ge_Al–v_Al(+2), at this charge or another, in which the host had rearranged further or another defect had formed. That state wasn't taken as a start.", "This Ge_Al–v_Al(+1) lies 0.54 eV above the lowest that was found at that charge, and so is metastable. The level between the two charges' lowest states is at 0.47 eV from the valence band's edge.", "In HSE06 the carrier moves to other atoms on the way to the conduction band, and the curves follow it. Its first orbital might give a lower barrier."]}, "run_times": ["HSE06 relaxation and search for lower electronic states in our DFT code, 4 runs (189 atoms): 25 to 51 s each on one H100.", "HSE06 in our DFT code: both charges' relaxations, the points of both curves, and the searches for lower electronic states (189 atoms): 186 s on one H100.", "HSE06 relaxation of the perfect supercell, and band edges in the primitive cell, in our DFT code (190 atoms): 22 s on one H200.", "HSE06 electron–phonon couplings with the band edges in our DFT code (189 atoms): 136 s on one H100.", "DD-r²SCAN in our DFT code: both charges' relaxations, the points of both curves, and the searches for lower electronic states (189 atoms): 255 s on one H100.", "DD-r²SCAN relaxation of the perfect supercell, and band edges in the primitive cell, in our DFT code (190 atoms): 14 s on one H200.", "HISS in our DFT code: both charges' relaxations, the points of both curves, and the searches for lower electronic states (189 atoms): 242 s on one H100.", "HISS relaxation of the perfect supercell, and band edges in the primitive cell, in our DFT code (190 atoms): 28 s on one H200.", "r²SCAN in our DFT code: both charges' relaxations, the points of both curves, and the searches for lower electronic states (189 atoms): 851 s on 32 vCPUs (Intel Xeon 6975P-C).", "r²SCAN relaxation of the perfect supercell, and band edges in the primitive cell, in our DFT code (190 atoms): 12 s on 32 vCPUs (AMD EPYC)."]}